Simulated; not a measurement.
{"formula": "Y2Pd3GaSn4", "space_group": "P-4m2", "property": "optical response and colour of a metal", "method": {"name": "r²SCAN", "program": "dft", "known_error": "In our tests on 21 metals, its reflectance near 633 nm missed the measured one by 4 percentage points in the median, but by 19 to 28 in copper, TiN and AuAl₂, and in an earlier test by 38 in VN."}, "notes": ["The spectrum is that of independent particles, without local fields or spin–orbit coupling. The free electrons' damping isn't calculated, but taken as 0.1 eV. The transitions between bands are smeared by 0.1 eV, and their lifetimes, which would smooth peaks and dips, are left out.", "A reflectance is a flat surface's at normal incidence, and the colour is that of its mirror reflection in daylight. They and ε are means over polarisations. The film is free-standing and has that mean ε, and the sunlight is AM1.5G. The sphere is far smaller than the wavelength, and a value for a range is a mean over photon energy.", "The lowest plasmon is taken as the first energy at which ε₁ rises through zero with an ε₂ under 2, or under 5 if that zero is sharp. The strongest peak of energy loss can lie far higher. Over 8 eV ε₁ often grazes zero, so the plasmon can be many eV wide, and another zero could have counted. Its energy hasn't been tested against measurement."], "values": {"unscreened_plasma_energy_of_free_electrons_eV": 3.85, "least_unscreened_plasma_energy_over_polarisations_eV": 2.26, "polarisation_of_plasmon_and_onset": "across c", "lowest_plasmon_eV": 13.82, "interband_onset_eV": null, "reflectance_percent": {"450 nm": 53, "550 nm": 54, "633 nm": 54, "650 nm": 53}, "permittivity_at_633_nm": {"ε1": 3.3, "ε2": 23}, "interband_ε2": {"0.5 eV": 45, "0.75 eV": 34, "1 eV": 25, "1.25 eV": 22, "1.5 eV": 24, "2 eV": 23, "3 eV": 15, "5 eV": 7.7}, "colour_CIELAB": {"L*": 79, "a*": -1, "b*": 1, "C*": 1}, "sunlight_absorbed_by_an_opaque_piece_percent": 44, "daylight_through_a_10_nm_film_percent": 21, "width_of_hyperbolic_range_eV": 0.0, "absorption_of_a_small_sphere_in_water_um2_per_um3": {"400 to 700 nm": 14, "700 to 1350 nm": 5.4}, "mean_interband_ε2_from_800_to_2500_nm": 28}, "structure": {"cell": {"a": 4.273, "c": 11.829}, "sites": [["Y", "2g", 0, 0.5, 0.2486], ["Pd", "1a", 0, 0, 0], ["Pd", "2g", 0, 0.5, 0.6421], ["Ga", "1b", 0.5, 0.5, 0], ["Sn", "1c", 0.5, 0.5, 0.5], ["Sn", "1d", 0, 0, 0.5], ["Sn", "2g", 0, 0.5, 0.8589]], "relaxed_in": "r²SCAN", "starting_structure": "a guess, made by putting other elements into a known structure and scaling its cell"}, "ground_state": {"method": "r²SCAN", "program": "dft", "energy_above_hull_meV_per_atom": 80, "magnetic_order": "none"}, "notes_on_the_results": {"notes": ["The free electrons' plasma energy is 3.85 eV (4.4 across c and 2.3 along c). The plasmon is given for light polarised across c, where the crystal conducts best. That polarisation's ε₁ first rises through zero at 1.13 eV, but with an ε₂ of 23 that is too damped to count as a plasmon. The lowest zero that is sharp, or has little loss, is the plasmon at 13.82 eV.", "For light polarised across c, the ε₂ of the transitions between bands is already over 1 at 0.3 eV, the lowest energy that is looked at, so no onset is given. A clear window, in which it stays under 1 just above the plasmon, is looked for only where the plasmon lies under 5 eV.", "The absorption of a small sphere of it in water has no strong, clear peak between 0.5 and 5 eV, but rises to 58 μm² per μm³ by 5 eV. The sphere's plasmon needs ε₁ near −3.5 and a small ε₂.", "From 2.11 eV to 2.82 eV, ε₁ is negative for one polarisation and positive for another, and that is the widest of several such stretches. But to count as hyperbolic it has to be larger in size than ε₂ in both, and no such range is 0.05 eV wide. Within that stretch it comes nearest at 2.34 eV, where ε is −2.0 + 19i across c and 2.1 + 20i along c."]}, "run_times": {"this_property": ["r²SCAN single point with independent-particle optics (10 atoms, 294 k-points, 147-point k-mesh for the optics, 161 bands, k·p interpolation between the k-points): 2.0 min on 4 vCPUs (AMD EPYC)."]}}